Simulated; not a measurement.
{"formula": "Ga2ZrBr4Cl2", "space_group": "C2/m", "property": "refractive index and optical absorption", "method": {"name": "r²SCAN+rVV10 by independent particles, moved to HSE06's gap, without excitons, local fields, phonons or spin–orbit coupling", "program": "dft", "known_error": "In our tests on 54 crystals with direct gaps over 1.2 eV, it missed the refractive index measured below the gap by 3% on average, while Abbe numbers were about a quarter too high, and absorption near the edge was often only half the measured."}, "notes": ["The onsets share the error of HSE06's gap. In our tests on 31 oxides and halides of Zn, Cd, Ga, In, Ge, Sn or Sb, HSE06's gap was nearly always narrower than the measured one, by 0.55 eV on average.", "Coordinates of k are in the reciprocal axes of the conventional cell.", "The remaining notes are on the crystal's structure and ground state.", "The gap of a halide in r²SCAN+rVV10 is typically 25 to 35% too narrow, by our tests."], "caution": "The crystal's structure or ground state is in some doubt; see the notes after the results.", "values": {"refractive_index_at_long_wavelengths": 2.13, "electronic_permittivity": 4.55, "refractive_index_at_589_nm": 2.25, "refractive_index_at_589_nm_by_polarisation": {"nearly perpendicular to the ab plane": 2.19, "along b": 2.22, "at 5° from a": 2.33}, "birefringence_at_long_wavelengths": 0.098, "birefringence_at_589_nm": 0.139, "abbe_number": 12, "onset_of_direct_absorption_at_1_per_μm_eV": 3.44, "onset_above_band_gap_eV": 0.36, "onset_of_direct_absorption_at_10_per_μm_eV": 3.53, "direct_absorption_at_589_nm_per_μm": 0, "efficiency_of_an_ideal_solar_cell_0.5_μm_thick_by_direct_absorption_percent": 1.5}, "structure": {"cell": {"a": 12.081, "b": 7.354, "c": 6.222, "beta": 101.63}, "sites": [["Ga", "4i", 0.2848, 0, 0.7699], ["Zr", "2a", 0, 0, 0], ["Br", "8j", 0.101, 0.2498, 0.8033], ["Cl", "4i", 0.1616, 0, 0.3082]], "relaxed_in": "r²SCAN+rVV10", "starting_structure": "a calculated one from the Alexandria database"}, "ground_state": {"method": "r²SCAN+rVV10", "program": "dft", "energy_above_hull_meV_per_atom": 65, "magnetic_order": "none"}, "notes_on_the_results": {"notes": ["Every transition is moved up by 0.60 eV, which makes the least direct gap 3.35 eV, as in HSE06. The band gap in HSE06 is 3.08 eV, and without phonons nothing is absorbed between the two.", "The transition across r²SCAN+rVV10's least direct gap, at the zone-boundary point k = (1, 0, 0), is weak: its Kane energy 2|p|²/m is 0.25 eV, as a mean over polarisations. The first transition at that point whose mean Kane energy is 1 eV or more lies 1.03 eV higher.", "Some polarisation reaches 1 per μm at 3.37 eV, and at 3.53 eV all of them do, a spread of 0.16 eV. The first polarisation lies along a and the last along b, 90° apart.", "Up to 10 eV, the mean ε₂, smoothed by 0.1 eV, has peaks of 3.4 at 3.7 eV, 4.6 at 4.6 eV and 6.8 at 6.6 eV.", "Sunlight (AM1.5G) offers 1.5 mA/cm² above the band gap of 3.08 eV, of which a film 500 nm thick on a mirror, with no reflection at its front, absorbs 0.6 by direct transitions. With only the radiative loss of a perfect absorber with that gap, a film's efficiency would be 1.5%.", "The remaining notes are on the crystal's structure and ground state.", "The crystal's relaxation moved far from the starting structure."]}, "run_times": {"this_property": ["HSE06 single point with band energies (9 atoms, 36 k-points, bands at 6 k-points): 14 s on 16 vCPUs (Intel Xeon).", "r²SCAN+rVV10 single point with independent-particle optics (9 atoms, 72 k-points, 36-point k-mesh for the optics, 93 bands, k·p interpolation between the k-points): 44 s on 4 vCPUs (Intel Xeon).", "r²SCAN+rVV10 single point with independent-particle optics (9 atoms, 72 k-points, 1 k-point for the optics, 26 empty bands): 26 s on 4 vCPUs (Intel Xeon).", "Together these used 8.4 vCPU-minutes."]}}